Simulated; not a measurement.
{"formula": "Fe2Co4Ge2C", "space_group": "I4/mmm", "property": "electric field gradients and quadrupole couplings", "method": {"name": "r²SCAN", "program": "dft", "known_error": "In our tests on 74 crystals, none a known magnet or with a U, 83 quadrupole couplings lay typically 10% from the measured ones, but small ones can be far off, and in four salts with nearly degenerate d orbitals Fe's Mössbauer splittings were mostly 1.6 to 3 times too large."}, "notes": ["The gradients are for atoms at rest. Vzz is the tensor's principal value of largest size. A coupling is the size of eQVzz/h, for the isotope's tabulated quadrupole moment Q (Stone, IAEA, INDC(NDS)-0833, 2021).", "The gradients are those of the magnetic state, whose order, uneven filling of the orbitals or slight distortion can give a site a gradient or an asymmetry that the structure's symmetry forbids. Where it makes a site's atoms differ, the largest is given. An NQR line leaves out the hyperfine field of that order, which would split it.", "The remaining notes are on the crystal's structure and ground state.", "r²SCAN puts the magnetic metals Cr, Fe and Co too low in energy beside many of their compounds, so one that has been made can seem unstable, most of all where that element is among its competing phases.", "r²SCAN can give a metal moments that are too large, or that the real one lacks, and can choose the wrong order."], "caution": "Some of these results are doubtful; see the notes after them.", "structure": {"cell": {"a": 5.371, "c": 6.894}, "sites": [["Fe", "4e", 0, 0, 0.2822], ["Co", "8h", 0.2483, 0.2483, 0], ["Ge", "4d", 0, 0.5, 0.25], ["C", "2a", 0, 0, 0]], "relaxed_in": "r²SCAN", "starting_structure": "a calculated one from the Alexandria database"}, "values": {"sites": {"Fe": {"Vzz_1e21_V_per_m2": -8.28, "asymmetry": 0.0}, "Co": {"Vzz_1e21_V_per_m2": -3.63, "asymmetry": 0.09, "Vzz_axis": "at right angles to c (towards a neighbouring C)", "isotope": "59Co", "quadrupole_coupling_size_MHz": 36.9, "highest_NQR_line_MHz": 7.89}, "Ge": {"Vzz_1e21_V_per_m2": 0.76, "asymmetry": 0.0, "isotope": "73Ge", "quadrupole_coupling_size_MHz": 3.61, "highest_NQR_line_MHz": 0.602}, "C": {"Vzz_1e21_V_per_m2": -0.33, "asymmetry": 0.0}}}, "ground_state": {"method": "r²SCAN", "program": "dft", "energy_above_hull_meV_per_atom": 216, "magnetic_order": "antiferromagnetic"}, "notes_on_the_results": {"notes": ["Among the atoms of Co, Vzz lies along 2 different directions.", "By Löwdin's projections, Co's d orbitals hold 7.87 electrons, and dxy + dx²−y² − (dxz + dyz)/2 − dz² is +0.17, with z along the axis of Vzz. These counts move charge from anions to cations, so they compare only between sites with like neighbours, and to about 0.03 electron. A positive imbalance makes Vzz more positive, but uneven p orbitals, which aren't counted, often outweigh it.", "At Fe, Ge and C, a coarser mesh of k-points may change the gradient by up to a quarter, or by 0.04 × 10²¹ V/m² where it is small."]}, "run_times": {"this_property": ["r²SCAN single point with electric field gradients, 2 runs (18 atoms, spin-polarised): 28 s (567 k-points) and 40 s (972 k-points) on 16 vCPUs (AMD EPYC).", "r²SCAN single point (18 atoms, 567 k-points, spin-polarised): 38 s on 16 vCPUs (AMD EPYC).", "Together these used 28 vCPU-minutes."]}}